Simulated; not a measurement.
{"formula": "As2O3", "space_group": "P2_1", "property": "surface energy and band edges", "of": {"face": "(1 0 -5)", "termination": "O, with AsO2 at 0.16 Å beneath it as cut"}, "method": {"name": "r²SCAN+rVV10 on a slab, with HSE06 for the band edges that are marked so", "program": "dft", "known_error": "In our tests on ten faces, ionisation energies were on average 0.4 eV off in HSE06 and 0.8 in r²SCAN, and up to 1.1 and 1.7 too low (MgO), and seven faces' affinities 0.3 and 0.4 eV off on average, and up to 0.9 and 1.2; the surface energy is untested."}, "notes": ["The cut parts groups that share a corner in the crystal, and leaves the bridging O on only one of them. Such a face may bond again in a way that wasn't found, and lie much lower.", "The band edges are the crystal's own, and leave out the face's states in the gap.", "Layers, chains or molecules can stay where the learned potential left them, with forces under the limit, so the outer atoms' moves are unsure.", "The cut breaks 4.4 As–O (1.81 Å) bonds per nm², for the two new faces together.", "The slab is bare and stoichiometric. A learned potential (PET-OMat) chose its cut and starting positions, from which r²SCAN+rVV10 relaxed it, with its middle held. A reconstruction may have been missed.", "The remaining notes are on the crystal's structure and ground state.", "The gap in r²SCAN+rVV10 is typically 20 to 30% too narrow, by our tests."], "caution": "Some of these results are doubtful; see the notes after them.", "values": {"surface_energy_J_per_m2": null, "ionisation_energy_eV": 6.57, "electron_affinity_eV": 3.07, "ionisation_energy_hse06_eV": 7.01, "electron_affinity_hse06_eV": 2.71, "gap_at_face_eV": 2.92, "empty_surface_states_below_conduction_bottom_eV": 0.58, "tensile_surface_stress_averaged_over_directions_N_per_m": 0.1, "outer_atoms_move_out_from_slab_middle_A": {"O": {"least": -0.03, "greatest": 0.43}}}, "structure": {"cell": {"a": 8.213, "b": 4.505, "c": 8.839, "beta": 102.72}, "sites": [["As", "2a", 0.0805, -0.0198, 0.1238], ["As", "2a", 0.1321, 0.4247, 0.5623], ["As", "2a", 0.368, 1.116, 0.9393], ["As", "2a", 0.4197, 0.5, 0.376], ["O", "2a", 0.0462, 0.7974, 0.9373], ["O", "2a", 0.0733, 0.8062, 0.5356], ["O", "2a", 0.2182, 0.3738, 0.3923], ["O", "2a", 0.2785, 0.1236, 0.1088], ["O", "2a", 0.4601, 0.6737, 0.5658], ["O", "2a", 0.4296, 0.4973, 0.9553]], "relaxed_in": "r²SCAN+rVV10", "starting_structure": "a calculated one from the Materials Project", "slab": {"atoms": 180, "thickness_A": 15.9, "surface_cell": {"a": 4.51, "b": 40.06, "gamma": 90.0}}}, "ground_state": {"method": "r²SCAN+rVV10", "program": "dft", "energy_above_hull_meV_per_atom": 11, "magnetic_order": "none"}, "notes_on_the_results": {"notes": ["Relaxed in a learned potential, the crystal would itself distort in this face's cell. That may have lowered the surface energy by up to 0.19 J/m², so it isn't given as a value. The slab's free planes may have distorted too, so its other values are less sure.", "Relaxing forms new As–O bonds of 1.62 Å in place of severed ones.", "It moves O atoms by up to 2.3 Å, so the values are of a face that has rearranged, and may no longer end as it was cut.", "The remaining notes are on the crystal's structure and ground state.", "The crystal's relaxation moved far from the starting structure.", "The crystal lies 11 meV per atom above another structure of this formula, a measured one (COD 9009693) in space group P2_1/c."]}, "run_times": {"this_property": ["The learned potential PET-OMat, first guess at the structure, which DFT may not use (20 atoms): 17 s on 4 vCPUs (AMD EPYC).", "The learned potential PET-OMat, screening and relaxations of candidate slabs, 4 runs: from 2.9 min (at most 128 atoms, 1 face) to 17 min (at most 128 atoms, 14 faces) on 16 vCPUs, summing to 30 min.", "r²SCAN+rVV10 single point, 9 runs (cell with vacuum): from 24 s (40 atoms, 6 k-points) to 3.0 min (180 atoms, 5 k-points) on 16 vCPUs, summing to 9.9 min.", "r²SCAN+rVV10 single point, 4 runs: from 16 s (20 atoms, 45 k-points) to 55 s (40 atoms, 15 k-points, cell with vacuum) on 4 vCPUs (Intel Xeon 6975P-C), summing to 1.8 min.", "r²SCAN+rVV10 relaxation in a fixed cell (40 atoms, 8 k-points, cell with vacuum, 8 steps): 60 s on 4 vCPUs (AMD EPYC 9R45).", "r²SCAN+rVV10 relaxation in a fixed cell, 4 runs (cell with vacuum): from 78 s (60 atoms, 8 k-points, 4 steps) to 6.4 min (180 atoms, 4 k-points, 10 steps) on 16 vCPUs (Intel Xeon), summing to 14 min.", "r²SCAN+rVV10 relaxation in a fixed cell (120 atoms, 4 k-points, cell with vacuum, 13 steps): 11 s on one H100 GPU.", "r²SCAN+rVV10 single point with band energies, 3 runs (cell with vacuum): from 87 s (60 atoms, 15 k-points, bands at 29 k-points) to 13 min (180 atoms, 5 k-points, bands at 13 k-points) on 16 vCPUs (Intel Xeon), summing to 19 min.", "r²SCAN+rVV10 single point with band energies, 2 runs (20 atoms, bands at 1 k-point): 15 s (16 k-points) and 23 s (30 k-points) on 4 vCPUs (Intel Xeon).", "HSE06 single point with band energies (20 atoms, 16 k-points, bands at 3 k-points): 35 s on 16 vCPUs (AMD EPYC).", "HSE06 single point, 3 runs (cell with vacuum): from 2.0 min (40 atoms, 6 k-points) to 15 min (120 atoms, 3 k-points) on 16 vCPUs (Intel Xeon), summing to 21 min.", "Together these used 25 vCPU-hours and 11 s of an H100.", "These runs were for 3 cuts of its faces together."]}}